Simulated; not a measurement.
{"formula": "Sr3Mn2Cu2As4", "space_group": "P-3m1", "property": "effective masses", "method": {"name": "r²SCAN without spin–orbit coupling or phonons, as the bare bands' conductivity masses, averaged over each edge's carriers at 300 K", "program": "The DFT code and BoltzTraP2 26.3.1", "known_error": "We have no test on magnets, whose masses depend strongly on the functional."}, "notes": ["A carrier's mass is the harmonic mean over directions.", "The distance to the next band is the least at one k-point, among the states within 0.1 eV of the edge.", "Spin–orbit coupling splits a degenerate valence top, and can make the holes' density-of-states mass lighter.", "The moments are held in their order, which a real crystal may have lost at 300 K. Another order, even of nearly the same energy, can halve or double a heavy mass.", "The remaining notes are on the crystal's structure and ground state.", "A non-collinear magnetic order, of which none was calculated, may be lower.", "r²SCAN can choose the wrong magnetic order, or give one to a crystal that really has none."], "caution": "Some of these results are doubtful; see the notes after them.", "values": {"electron_mass_mₑ": 1.1, "electron_masses_by_direction_mₑ": {"in the ab plane": 0.73, "along c": 18}, "electron_density_of_states_mass_mₑ": 2.6, "effective_density_of_conduction_states_at_300_K_per_cm3": 1.1e+20, "conduction_bottom_at": "M", "distance_to_the_next_conduction_band_of_its_spin_eV": 0.13, "hole_mass_mₑ": 0.29, "hole_masses_by_direction_mₑ": {"in the ab plane": 0.2, "along c": 2.5}, "hole_density_of_states_mass_mₑ": 0.62, "effective_density_of_valence_states_at_300_K_per_cm3": 1.2e+19, "valence_top_at": "Γ", "distance_to_the_next_valence_band_of_its_spin_eV": 0.0}, "structure": {"cell": {"a": 4.264, "c": 15.852}, "sites": [["Sr", "1a", 0, 0, 0], ["Sr", "2c", 0, 0, 0.2693], ["Mn", "2d", "1/3", "2/3", 0.4468], ["Cu", "2d", "1/3", "2/3", 0.8647], ["As", "2d", "1/3", "2/3", 0.1347], ["As", "2d", "1/3", "2/3", 0.6056]], "relaxed_in": "r²SCAN", "starting_structure": "a calculated one from the Alexandria database"}, "ground_state": {"method": "r²SCAN", "program": "dft", "energy_above_hull_meV_per_atom": 0, "magnetic_order": "antiferromagnetic"}, "notes_on_the_results": {"notes": ["Two bands of one spin meet at the valence top, to within 5 meV.", "The gap of these bands, 0.15 eV, is well under HSE06's, 0.62, but HSE06 can overstate the gaps of such compounds, so either may be the nearer.", "The real crystal may be a metal, without these band edges.", "The remaining notes are on the crystal's structure and ground state.", "Calculated moments can open a gap as narrow as this crystal's in one that is really a metal, as r²SCAN's do in TaSe₂, though a real gap may also be wider."]}, "run_times": {"this_property": ["r²SCAN single point with band energies, 6 runs (11 atoms, 288 k-points, spin-polarised): from 31 s (bands at 27 k-points) to 1.8 min (bands at 320 k-points) on 16 vCPUs, summing to 6.4 min.", "BoltzTraP2, band interpolation and Boltzmann transport (11 atoms, 14 bands, 478 irreducible k-points): 20 s on 4 vCPUs (AMD EPYC).", "Together these used 1.7 vCPU-hours."]}}